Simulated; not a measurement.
{"formula": "HfTiNbPd", "space_group": "P4mm", "property": "orbital make-up of the electronic states", "method": {"name": "r²SCAN, with Löwdin's projections of the states", "program": "our DFT code", "known_error": "In our tests on 61 crystals, our DFT code and VASP agreed within 0.05 eV on a centre and 1 point on a share nine times in ten, but another choice of orbitals often changes a share by 10 to 60% of itself, and typically moves a centre by 0.1 eV, or by 0.3 for an early metal's d and 0.7 for a metal's p."}, "notes": ["Our DFT code projects the states on free atoms' orbitals, made orthogonal by Löwdin's method, and our own script averages over energy, so counts and shares are approximate.", "A shell's centre is the mean energy of the middle 80% of its filled states, over all its element's atoms, and its marks are the means around their 10% and 90% points. Its count includes its share of the bonds, so a formally empty shell has one too.", "Energies are from the Fermi level, and states are counted down to −12 eV, or −17 for Hf 5d, Ti 3d and Nb 4d. A shell may have gaps between its marks, so its centre is a mean and needn't be a level. Weight in a distant band can pull a mark far out, and the centre too.", "Densities of states are of both spins, and are converged to about 5%, except beside narrow peaks and in dips. Those at the Fermi level are averaged over about 0.1 eV, so beside a steep edge they take in its tail.", "The rest of the states lies in shells that aren't named, such as most elements' outer s, or in no orbital, as between the atoms. Most metals' empty p shells aren't projected on, so their neighbours' counts and shares take in part of that weight.", "These states are calculated without spin–orbit coupling, which would split Hf 5d."], "values": {"filled_shells": {"Hf 5d": {"electrons_per_atom": 3.0, "centre_eV": -2.02, "lower_mark_eV": -4.5, "upper_mark_eV": -0.4}, "Ti 3d": {"electrons_per_atom": 2.8, "centre_eV": -1.43, "lower_mark_eV": -3.9, "upper_mark_eV": -0.3}, "Nb 4d": {"electrons_per_atom": 4.5, "centre_eV": -1.52, "lower_mark_eV": -3.3, "upper_mark_eV": -0.3}, "Pd 4d": {"electrons_per_atom": 9.2, "centre_eV": -3.9, "lower_mark_eV": -4.8, "upper_mark_eV": -2.4}}, "states_at_the_fermi_level_per_eV_per_atom": 0.79, "mean_states_per_eV_per_atom_in_ranges_from_the_fermi_level": {"−1.5 to 0 eV": 1.06, "−0.3 to 0 eV": 0.92, "0 to 0.3 eV": 0.8, "0 to 1.5 eV": 0.91}, "shares_at_the_fermi_level_percent": {"Ti 3d": 31, "Nb 4d": 30, "Hf 5d": 20, "Pd 4d": 5, "the rest": 14}, "states_at_the_fermi_level_per_eV_per_atom_of_its_element": {"Hf 5d": 0.64, "Ti 3d": 0.97, "Nb 4d": 0.95, "Pd 4d": 0.16}}, "structure": {"cell": {"a": 3.27, "c": 6.598}, "sites": [["Hf", "1a", 0, 0, 0], ["Ti", "1a", 0, 0, 0.5034], ["Nb", "1b", 0.5, 0.5, 0.2679], ["Pd", "1b", 0.5, 0.5, 0.7471]], "relaxed_in": "r²SCAN", "starting_structure": "a calculated one from the Alexandria database"}, "ground_state": {"method": "r²SCAN", "program": "our DFT code", "energy_above_hull_meV_per_atom": 43, "magnetic_order": "none"}, "notes_on_the_results": {"notes": ["Within 1.5 eV of the Fermi level the density of states, per eV and atom and averaged over about 0.1 eV, is highest (1.34) at −0.40 eV. It stays above half of that from −1.93 to +1.23 eV, which reaches beyond those 1.5 eV. Within 1.5 eV of the Fermi level it is lowest (0.40) at +1.30 eV."]}, "run_times": {"this_property": ["Our DFT code, r²SCAN single point with density of states (4 atoms, 726 k-points, 4,000-point k-mesh for the density of states): 49 s on 4 vCPUs (AMD EPYC)."]}}